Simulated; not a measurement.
{"formula": "EuSbO2I", "space_group": "Cmcm", "property": "orbital make-up of the electronic states", "method": {"name": "r²SCAN, with Löwdin's projections of the states", "program": "our DFT code", "known_error": "In our tests on 61 crystals, our DFT code and VASP agreed within 0.05 eV on a centre and 1 point on a share nine times in ten, but another choice of orbitals often changes a share by 10 to 60% of itself, and typically moves a centre by 0.1 eV, or by 0.3 for an early metal's d and 0.7 for a metal's p."}, "notes": ["Our DFT code projects the states on free atoms' orbitals, made orthogonal by Löwdin's method, and our own script averages over energy, so counts and shares are approximate.", "A shell's centre is the mean energy of the middle 80% of its filled states, over all its element's atoms, and its marks are the means around their 10% and 90% points. Its count includes its share of the bonds, so a formally empty shell has one too.", "What a shell has below the lowest energy that is counted, as in the 2s bands of N, O and F, is left out, so its count can be short.", "Energies are from the valence-band top, and states are counted down to −12 eV, or −17 for Sb 5s. A shell may have gaps between its marks, so its centre is a mean and needn't be a level. Weight in a distant band can pull a mark far out, and the centre too.", "The shares of the highest filled and the lowest empty state are means over any states that are degenerate with them. Those within 0.3 eV can differ, since a flatter band nearby can outweigh that state.", "The rest of the states lies in shells that aren't named, such as most elements' outer s, or in no orbital, as between the atoms. Most metals' empty p shells aren't projected on, so their neighbours' counts and shares take in part of that weight.", "The d shell of Eu is wide enough to take in part of the neighbours' states, so its weight in the filled states can be too high.", "These states are calculated without spin–orbit coupling, which would split Eu 4f, I 5p and Sb 5p, and could mix or swap the make-up of the band edges.", "The remaining notes are on the crystal's structure and ground state.", "r²SCAN can make the volume of a compound of divalent Eu 5% too small.", "r²SCAN puts europium's filled 4f states too high, so the real gap may be much wider than r²SCAN's.", "The ground state's two gaps alone don't show whether spin–orbit coupling has inverted the bands.", "With spin–orbit coupling a gap in r²SCAN is usually too narrow, unless the bands are inverted, so it needn't be nearer the real one than the gap without.", "r²SCAN can choose the wrong magnetic order, or give one to a crystal that really has none."], "caution": "The crystal's structure or ground state is in some doubt; see the notes after the results.", "structure": {"cell": {"a": 5.788, "b": 13.616, "c": 5.554}, "sites": [["Eu", "4c", 0, 0.1003, 0.25], ["Sb", "4c", 0, 0.4313, 0.25], ["O", "8e", 0.2768, 0, 0], ["I", "4c", 0, 0.7555, 0.25]], "relaxed_in": "r²SCAN", "starting_structure": "a calculated one, made by putting other elements into a structure from the Materials Project or the Crystallography Open Database and relaxing it with the learned potential PET-OMat"}, "values": {"filled_shells": {"Eu 5d": {"electrons_per_atom": 0.9, "centre_eV": -5.4, "lower_mark_eV": -8.0, "upper_mark_eV": -3.1}, "Eu 4f": {"electrons_per_atom": 7.0, "centre_eV": -0.1, "lower_mark_eV": -0.2, "upper_mark_eV": 0.0}, "Sb 5s": {"electrons_per_atom": 1.5, "centre_eV": -9.08, "lower_mark_eV": -12.1, "upper_mark_eV": -3.2}, "Sb 5p": {"electrons_per_atom": 1.6, "centre_eV": -6.36, "lower_mark_eV": -8.1, "upper_mark_eV": -3.3}, "O 2p": {"electrons_per_atom": 4.9, "centre_eV": -5.94, "lower_mark_eV": -8.5, "upper_mark_eV": -4.3}, "I 5p": {"electrons_per_atom": 5.3, "centre_eV": -4.38, "lower_mark_eV": -5.8, "upper_mark_eV": -3.3}}, "shares_within_0.3_eV_of_the_valence_band_top_percent": {"Eu 4f": 98, "Eu 5d": 1}, "shares_within_0.3_eV_of_the_conduction_band_bottom_percent": {"Sb 5p": 49, "Eu 5d": 12, "Eu 4f": 4, "O 2p": 4, "I 5p": 3, "Sb 5s": 2, "the rest": 26}, "shares_of_the_highest_filled_state_percent": {"Eu 4f": 98, "O 2p": 1}, "shares_of_the_lowest_empty_state_percent": {"Eu 5d": 27, "Sb 5p": 23, "Eu 4f": 8, "O 2p": 6, "Sb 5s": 6, "I 5p": 1, "the rest": 29}, "other_spins_edge_below_the_valence_band_top_eV": 2.68, "other_spins_edge_above_the_conduction_band_bottom_eV": 0.09, "top_and_bottom_have_opposite_spins": false}, "ground_state": {"method": "r²SCAN", "program": "our DFT code", "energy_above_hull_meV_per_atom": 0, "magnetic_order": "ferromagnetic"}, "notes_on_the_results": {"notes": ["The remaining notes are on the crystal's structure and ground state.", "Going by its formulas, the lowest mixture of competing phases holds more trivalent Eu than the crystal does. r²SCAN binds that ion too weakly, and so puts the crystal too low against that mixture."]}, "run_times": {"this_property": ["Our DFT code, r²SCAN single point with density of states (10 atoms, 6×6×6 k-mesh, 1,210-point k-mesh for the density of states, spin-polarised): 88 s on 16 vCPUs (Intel Xeon)."]}}